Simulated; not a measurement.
{"formula": "Cr2NiPd9", "space_group": "P4/mmm", "property": "relaxed structure and formation energy", "method": {"name": "r²SCAN", "program": "dft", "known_error": "On magnetic metals in our tests, it missed measured formation enthalpies by 0.08 eV per atom and volumes by 2% on average. Its competing phases and elements may have used any of our builds. Put on one zero, their energies agreed within 0.13 meV per atom in nine of ten, but about one magnetic run in fifty ended in another state."}, "notes": ["A learned potential took the relaxation's first steps, and DFT finished it. No distortion of lower symmetry was looked for, except any that an order of spins or orbitals brings, so the crystal may be unstable against one.", "The hull is built from a list of measured and predicted phases of these elements, in the same method. Most of those were relaxed by a learned potential and then loosely by DFT, which in a few left the potential's cell as it was.", "In our tests the cohesive energies of 22 transition metals missed by 0.4 eV per atom on average, and a compound carries its elements' errors in proportion.", "The states at the Fermi level are averaged over about 0.1 eV.", "A label such as Pd1 counts that element's sites, in the structure's order.", "Our list of phases has no other structure of this formula, so none was compared.", "r²SCAN puts the magnetic metals Cr, Fe and Co too low in energy beside many of their compounds, so one that has been made can seem unstable, most of all where that element is among its competing phases. In our tests, the formation energies of CoSb, Co₂P, Zr₂Co, HfCo₂, FeGe, FeSi and Cr₃Si lay about 0.1 to 0.2 eV per atom above measured ones, but those of Pt's alloys with Cr or Fe (CrPt₃, FePt, FePt₃ and Fe₃Pt) lay about as far below.", "r²SCAN can give a metal moments that are too large, or that the real one lacks, and can choose the wrong order."], "values": {"formation_energy_eV_per_atom": -0.094, "energy_above_hull_meV_per_atom": 21, "cohesive_energy_eV_per_atom": 4.14, "band_gap_eV": 0.0, "states_at_fermi_level_per_eV_per_atom": 1.45, "unenhanced_sommerfeld_coefficient_mJ_per_K2_per_mol_of_atoms": 3.43, "density_g_per_cm3": 10.7, "volume_Å3_per_atom": 14.49, "magnetic_order": "antiferromagnetic", "kind_of_order_is_decided_in_this_method": true, "net_moment_μB_per_formula_unit": 0.0, "dimensions_of_bonding": 3, "is_polar": false, "nearest_neighbours_Å": {"Ni–Pd": 2.71, "Pd–Pd": 2.71, "Cr–Pd": 2.74}, "neighbours": {"Cr": "12 Pd (8 at 2.74 and 4 at 2.76 Å) [cuboctahedron]", "Ni": "12 Pd (8 at 2.71 and 4 at 2.74 Å) [cuboctahedron]", "Pd1": "8 Pd at 2.71 Å and 4 Ni at 2.74 Å [cuboctahedron]", "Pd2": "8 Pd (4 at 2.74 and 4 at 2.75 Å) and 4 Cr at 2.76 Å [cuboctahedron]", "Pd3": "4 Cr at 2.74 Å and 8 Pd at 2.75 Å [cuboctahedron]", "Pd4": "2 Ni at 2.71 Å, 8 Pd (2 at 2.71, 4 at 2.74 and 2 at 2.75 Å) and 2 Cr at 2.74 Å [cuboctahedron]"}, "shortest_distances_of_other_pairs_Å": {"Cr–Ni": 3.83, "Cr–Cr": 3.87, "Ni–Ni": 3.87}, "lowest_mixture_of_other_formulas": [{"formula": "CrPd3", "space_group": "Pm-3m", "share_of_atoms": 0.667, "formation_energy_eV_per_atom": -0.161, "structure_is_from": "the Materials Project"}, {"formula": "NiPd3", "space_group": "P4/mmm", "share_of_atoms": 0.333, "formation_energy_eV_per_atom": -0.023, "structure_is_by_analogy": true}], "energy_above_that_mixture_meV_per_atom": 21}, "structure": {"cell": {"a": 3.871, "c": 11.603}, "sites": [["Cr", "2g", 0, 0, 0.3305], ["Ni", "1a", 0, 0, 0], ["Pd", "1c", 0.5, 0.5, 0], ["Pd", "2e", 0, 0.5, 0.5], ["Pd", "2h", 0.5, 0.5, 0.3314], ["Pd", "4i", 0, 0.5, 0.1629]], "relaxed_in": "r²SCAN", "before_relaxation": {"source": "a calculated one from the Alexandria database", "space_group": "P4/mmm", "cell": {"a": 3.899, "c": 11.701}, "sites": [["Cr", "2g", 0, 0, 0.3322], ["Ni", "1a", 0, 0, 0], ["Pd", "1c", 0.5, 0.5, 0], ["Pd", "2e", 0, 0.5, 0.5], ["Pd", "2h", 0.5, 0.5, 0.3319], ["Pd", "4i", 0, 0.5, 0.1645]]}}, "notes_on_the_results": {"notes": ["The formation energy is relative to antiferromagnetic bcc Cr, ferromagnetic fcc Ni and fcc Pd (ferromagnetic in r²SCAN, unlike the real metal; the moments lower that metal by about 10 meV per Pd atom)."]}, "run_times": {"relaxation_and_ground_state": ["The learned potential PET-OMat, first guess at the structure, which DFT may not use (12 atoms): 6 s on 4 vCPUs (AMD EPYC).", "r²SCAN single point, 5 runs (12 atoms, spin-polarised): from 17 s (50 k-points) to 31 s (256 k-points, light settings) on 4 vCPUs (AMD EPYC), summing to 2.1 min.", "r²SCAN single point, 9 runs (spin-polarised): from 20 s (24 atoms, 100 k-points, light settings) to 54 s (24 atoms, 128 k-points, light settings) on 16 vCPUs (AMD EPYC), summing to 4.9 min.", "r²SCAN relaxation, 2 runs (spin-polarised, 4 steps): 19 s (12 atoms, 256 k-points) and 41 s (24 atoms, 243 k-points) on 16 vCPUs (AMD EPYC).", "r²SCAN single point, 2 runs (12 atoms, 243 k-points, spin-polarised, light settings): 51 to 94 s each on 4 vCPUs (AMD EPYC).", "r²SCAN single point, 3 runs (24 atoms, spin-polarised, light settings): from 25 s (100 k-points) to 31 s (98 k-points) on 16 vCPUs (AMD EPYC), summing to 83 s.", "r²SCAN relaxation (24 atoms, 147 k-points, spin-polarised, 5 steps): 1.9 min on 16 vCPUs (AMD EPYC).", "r²SCAN single point with band energies (24 atoms, 243 k-points, bands at 65 k-points, spin-polarised): 66 s on 16 vCPUs (AMD EPYC).", "Together these used 3.1 vCPU-hours."]}}